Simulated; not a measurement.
{"formula": "FeHf4S8", "space_group": "C2/m", "property": "relaxed structure and formation energy", "method": {"name": "r²SCAN", "program": "dft", "known_error": "On magnetic metals in our tests, it missed measured formation enthalpies by 0.08 eV per atom and volumes by 2% on average. Its competing phases and elements may have used any of our builds. Put on one zero, their energies agreed within 0.13 meV per atom in nine of ten, but about one magnetic run in fifty ended in another state."}, "notes": ["A learned potential took the relaxation's first steps, and DFT finished it. No distortion of lower symmetry was looked for, except any that an order of spins or orbitals brings, so the crystal may be unstable against one.", "The values with spin–orbit coupling rest on a further run, with no atom moved and the spins started along c. All the others leave it out.", "The hull is built from a list of measured and predicted phases of these elements, in the same method. Most of those were relaxed by a learned potential and then loosely by DFT, which in a few left the potential's cell as it was.", "In our tests the cohesive energies of 22 transition metals missed by 0.4 eV per atom on average, and a compound carries its elements' errors in proportion.", "The states at the Fermi level are averaged over about 0.1 eV.", "A label such as Hf1 counts that element's sites, in the structure's order.", "Our list of phases has no other structure of this formula, so none was compared.", "The relaxed crystal is itself among the listed phases, one from the Materials Project.", "Without a U, r²SCAN can turn an insulating sulfide or selenide with moments into a metal, as r²SCAN did GaV₄S₈ in our tests, though most such metals had no gap in HSE06 either.", "r²SCAN can give a metal moments that are too large, or that the real one lacks, and can choose the wrong order.", "r²SCAN puts the magnetic metals Cr, Fe and Co too low in energy beside many of their compounds, so this crystal's energy above the hull may be too high."], "values": {"formation_energy_eV_per_atom": -1.607, "energy_above_hull_meV_per_atom": 58, "cohesive_energy_eV_per_atom": 5.74, "band_gap_eV": 0.0, "states_at_fermi_level_per_eV_per_atom": 0.31, "unenhanced_sommerfeld_coefficient_mJ_per_K2_per_mol_of_atoms": 0.73, "density_g_per_cm3": 6.45, "volume_Å3_per_atom": 20.32, "magnetic_order": "antiferromagnetic", "kind_of_order_is_decided_in_this_method": true, "net_moment_μB_per_formula_unit": 0.0, "formation_energy_with_spin_orbit_eV_per_atom": -1.604, "band_gap_with_spin_orbit_eV": 0.0, "states_at_fermi_level_with_spin_orbit_per_eV_per_atom": 0.31, "dimensions_of_bonding": 3, "is_polar": false, "nearest_neighbours_Å": {"Fe–S": 2.51, "Hf–S": 2.52}, "neighbours": {"Fe": "6 S (4 at 2.51 and 2 at 2.53 Å) and 2 Hf at 2.99 Å [FeS₆ octahedron]", "Hf1": "6 S (2 at 2.52 and 4 at 2.57 Å) [HfS₆ octahedron]", "Hf2": "6 S (1 at 2.52, 3 at 2.56 and 2 at 2.57 Å) and 1 Fe at 2.99 Å [HfS₆ octahedron]", "S1": "3 Hf at 2.52 Å", "S2": "1 Fe at 2.53 Å and 3 Hf (1 at 2.56 and 2 at 2.57 Å)", "S3": "1 Fe at 2.51 Å and 3 Hf (1 at 2.56 and 2 at 2.57 Å)"}, "shortest_distances_of_other_pairs_Å": {"Hf–Hf": 3.52}, "lowest_mixture_of_other_formulas": [{"formula": "HfS2", "space_group": "P-3m1", "share_of_atoms": 0.923, "formation_energy_eV_per_atom": -1.804, "structure_is_from": "the Materials Project"}, {"formula": "Fe", "share_of_atoms": 0.077}], "energy_above_that_mixture_meV_per_atom": 58}, "structure": {"cell": {"a": 11.751, "b": 7.212, "c": 8.59, "beta": 133.45}, "sites": [["Fe", "2a", 0, 0, 0], ["Hf", "4h", 0, 0.2444, 0.5], ["Hf", "4i", 0.2528, 0, 0.9962], ["S", "4i", 0.2092, 0, 0.6647], ["S", "4i", 0.2919, 0, 0.3289], ["S", "8j", 0.039, 0.246, 0.8329]], "relaxed_in": "r²SCAN", "before_relaxation": {"source": "a calculated one from the Materials Project", "space_group": "C2/m", "cell": {"a": 11.712, "b": 7.205, "c": 8.537, "beta": 133.27}, "sites": [["Fe", "2a", 0, 0, 0], ["Hf", "4h", 0, 0.2456, 0.5], ["Hf", "4i", 0.2512, 0, 0.997], ["S", "4i", 0.2098, 0, 0.6652], ["S", "4i", 0.2887, 0, 0.3301], ["S", "8j", 0.038, 0.247, 0.8347]]}}, "notes_on_the_results": {"notes": ["Through its 6 S, Fe shares faces with 2 Hf, and corners with 12 Hf. Through its 6 S, Hf1 shares edges with 6 Hf, and corners with 4 Fe. Through its 6 S, Hf2 shares a face with 1 Fe, edges with 6 Hf, and corners with 2 Fe.", "The formation energy is relative to ferromagnetic bcc Fe, hcp Hf and orthorhombic S₈."]}, "run_times": {"relaxation_and_ground_state": ["The learned potential PET-OMat, first guess at the structure, which DFT may not use (13 atoms): 10 s on 4 vCPUs (AMD EPYC).", "r²SCAN single point, 2 runs (13 atoms): 10 s (5×5×5 k-mesh, light settings) and 16 s (32 k-points, spin-polarised) on 4 vCPUs (AMD EPYC).", "r²SCAN single point, 11 runs (spin-polarised): from 11 s (13 atoms, 5×5×5 k-mesh, light settings) to 2.7 min (26 atoms, 180 k-points) on 16 vCPUs, summing to 7.7 min.", "r²SCAN relaxation, 2 runs (spin-polarised): 37 s (13 atoms, 180 k-points, 6 steps) and 2.0 min (26 atoms, 90 k-points, 5 steps) on 16 vCPUs (AMD EPYC).", "r²SCAN single point with band energies (26 atoms, 180 k-points, bands at 265 k-points, spin-polarised): 6.0 min on 16 vCPUs (AMD EPYC).", "r²SCAN single point with density of states (26 atoms, 40 k-points, 320-point k-mesh for the density of states, spin-polarised): 1.8 min on 16 vCPUs (AMD EPYC).", "r²SCAN+SOC single point with density of states (26 atoms, 40 k-points, 320-point k-mesh for the density of states): 5.8 min on 16 vCPUs (AMD EPYC).", "Together these used 6.4 vCPU-hours."]}}